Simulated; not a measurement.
{"material": "amorphous SiO₂/largely crystalline HfO₂ with an oxide layer of 50% Al and 50% Lu", "family": "dipole layers between amorphous silica and largely crystalline hafnia", "design": {"dopant": "Al", "codopant": "Lu", "share": 50}, "added_cations_1e14_per_cm2": {"Al": 3.63, "Lu": 3.63}, "method": "Learned potentials made this structure. NEP89 quenched the two films, and PET-MAD relaxed them, and then, with every mass set to 25 u, melted the middle of the stack at 5000 K, held it at 3200 K for 4.5 ps, cooled it to 1400 K in 9 ps and then to 100 K, and relaxed it. r²SCAN at 500 eV (PAW, Γ point, dipole correction) then relaxed it for up to 12 steps, towards 0.12 eV/Å. Atoms tagged 0 stayed where the potentials put them, and those tagged 2 moved as one body. The undoped stacks' and crystalline oxides' values were calculated beforehand in the DFT code, with the same PAW files. A threshold shift is the vacuum step of a blank, which is the same stack with a layer of HfO₂, less this stack's.", "check_against_measurements": "This method missed its check: for six elements, differences between mean shifts were 0.32 V off, where 0.25 was allowed and predicting no change gives 0.44. That supports a large change's direction, and not its size. The other quantities are unchecked. Measured with Al alone, in other stacks: +40 mV for each 10¹⁴/cm² (Suarez-Segovia et al., IEEE Electron Device Letters), and +0.12 V for 0.56 nm of its oxide (Zheng et al., IEEE Transactions on Electron Devices, 2022). No measured shift was compared for Lu.", "limits": "There is no silicon channel, gate metal or fixed charge, and the layer was put at the interface by hand. The potentials have no explicit long-range electrostatics. PET-MAD's energies favour large dipoles more than r²SCAN's do, so it probably exaggerates differences between layers. The slab's free faces can set its gap. The melt's height is fixed by an assumed volume for each oxide, which the added thickness mostly repeats.", "note": "This is one small glass. Its step scatters from glass to glass by 0.6 to 1.2 V, depending on the layer, so only the mean of many is a prediction. A state's shares are as the DFT code divides it among the atoms, and another division would give other shares.", "zero_of_the_shifts": "The blank only adds HfO₂ to HfO₂, which should shift nothing, yet its vacuum step lies 0.26 ± 0.05 V from that of the stack with no layer, for an unknown cause. So the zero of these shifts is unsure by about that much, and those from the blank were mostly more negative than the measured ones. This layer's mean shift is negative from the blank and positive from the stack with no layer, so the calculation doesn't show which way it moves a threshold.", "threshold_shift_of_all_cells_V": {"mean": -0.135, "standard_error": 0.084, "cells": 128, "mean_from_the_stack_with_no_layer": 0.13}, "r2SCAN": {"vacuum_step_hafnia_less_silica_eV": -2.728, "slab_gap_eV": 2.398, "highest_filled_state_shares": {"Si": 0.03, "O": 0.92, "Hf": 0.0, "Al": 0.0, "Lu": 0.05}, "lowest_empty_state_shares": {"Si": 0.0, "O": 0.41, "Hf": 0.59, "Al": 0.0, "Lu": 0.0}, "threshold_shift_V": 1.188, "largest_force_left_eV_per_angstrom": 0.103, "dopants": {"Al": {"effective_coordination_number": 3.93, "oxygen_bond_angstrom": 1.763, "share_of_its_oxygens_on_Si": 0.31, "share_of_its_oxygens_on_Hf": 0.69}, "Lu": {"effective_coordination_number": 4.91, "oxygen_bond_angstrom": 2.213, "share_of_its_oxygens_on_Si": 0.45, "share_of_its_oxygens_on_Hf": 0.55}}, "Si_O_Si_bridges": 41, "oxygens_on_one_Si": 14, "O_O_bonds": 0}, "structure_from_the_learned_potentials": {"cell_angstrom": [10.5, 10.5, 29.0], "elements": "Si O Si O O O O Si Si Si O Si Si O O O O O Si O O O Si Si O O Si O O Si Si O Si O O O O O Si O O Si O O O O O Si Si O O O O Si Si O O O O O O Si Si O O O O Si O Si O O O Hf Hf O Hf Hf O Hf Hf O O O O O O O O O Hf Hf Hf O O O O O O O Hf Hf Hf Hf O O O O Hf O O O Hf O O Hf O O O O O Hf O O O O O Hf O O O O Hf O Hf Hf Hf Hf O O O O O Hf Al O Lu O O O O O O Al Al Lu O O Lu Lu O O O Al", "tags": "11111001000011011001110101010110000100111000010100101100000111001011101122211121121121111122211112121112121211111212221211212212111211111211122111111111111111111111", "positions_angstrom": [[6.733, 5.796, 9.795], [9.494, 4.066, 18.043], [0.396, 3.921, 10.448], [3.022, 1.526, 12.345], [5.217, 10.289, 11.523], [4.228, 0.771, 6.041], [3.615, 0.023, 8.396], [0.824, 6.85, 9.948], [8.544, 1.323, 6.157], [1.654, 8.799, 6.662], [7.317, 7.693, 6.138], [6.32, 3.353, 6.193], [1.938, 0.892, 16.068], [7.218, 0.222, 9.825], [10.498, 6.438, 8.582], [7.71, 6.272, 11.035], [0.213, 8.142, 10.77], [3.289, 8.769, 6.492], [4.272, 9.977, 7.011], [5.174, 6.304, 9.903], [2.413, 7.13, 10.038], [9.607, 5.18, 13.073], [1.027, 1.058, 5.873], [5.768, 3.154, 9.194], [3.034, 5.487, 8.058], [5.638, 2.054, 10.352], [7.544, 6.204, 6.781], [9.356, 3.503, 10.594], [8.376, 9.32, 8.022], [3.534, 1.884, 13.832], [6.362, 0.815, 11.043], [3.107, 3.1, 7.167], [0.102, 6.146, 7.003], [7.594, 2.522, 5.609], [7.888, 10.376, 5.741], [6.881, 4.197, 9.711], [9.104, 5.886, 6.474], [1.35, 9.315, 8.203], [1.651, 1.378, 11.521], [9.7, 10.467, 10.051], [0.58, 5.509, 10.887], [2.081, 4.222, 7.703], [1.308, 1.248, 7.478], [0.946, 4.78, 6.695], [2.177, 1.953, 5.094], [0.736, 0.146, 12.076], [8.712, 1.345, 7.802], [4.662, 9.786, 12.957], [7.343, 9.203, 6.742], [6.665, 4.953, 6.201], [2.228, 1.872, 14.811], [1.139, 9.95, 5.614], [3.452, 8.78, 12.833], [3.8, 5.368, 9.604], [8.544, 0.18, 8.926], [5.803, 9.532, 7.133], [6.145, 2.661, 7.672], [0.892, 7.412, 6.353], [7.179, 6.339, 8.36], [3.254, 0.954, 17.021], [1.24, 3.724, 9.058], [10.211, 9.58, 11.338], [2.012, 0.276, 8.59], [4.918, 3.121, 5.356], [0.963, 2.85, 11.631], [10.025, 1.533, 5.512], [1.914, 0.959, 10.006], [8.102, 5.634, 12.501], [4.38, 3.889, 9.191], [3.613, 2.255, 5.867], [3.311, 5.032, 11.111], [7.825, 6.945, 13.504], [1.968, 9.67, 22.057], [8.974, 7.999, 23.187], [0.235, 5.562, 21.579], [0.197, 3.529, 20.705], [8.958, 2.641, 21.05], [0.798, 4.855, 17.736], [8.984, 4.573, 22.084], [1.714, 8.119, 16.066], [3.436, 0.116, 18.836], [7.225, 6.754, 23.315], [2.804, 4.586, 16.681], [7.179, 1.28, 20.715], [5.473, 1.607, 22.761], [1.684, 9.938, 15.394], [8.941, 1.382, 18.418], [1.987, 5.614, 13.894], [6.411, 7.364, 15.745], [5.656, 8.083, 17.955], [3.716, 0.272, 22.594], [7.217, 0.271, 22.606], [5.472, 8.008, 23.18], [3.637, 8.794, 19.822], [3.772, 3.689, 20.552], [9.526, 9.152, 17.685], [1.78, 1.078, 19.387], [3.727, 9.194, 23.897], [3.51, 7.217, 15.987], [8.975, 1.603, 22.777], [0.037, 0.112, 18.777], [9.341, 2.594, 16.53], [7.641, 8.67, 16.958], [3.735, 5.566, 21.577], [3.489, 5.995, 19.475], [1.974, 1.607, 22.759], [7.646, 9.022, 19.378], [1.964, 7.1, 21.38], [5.733, 8.572, 19.832], [3.853, 1.183, 20.761], [0.253, 6.083, 19.592], [1.239, 6.819, 17.525], [1.989, 2.647, 20.816], [5.485, 4.58, 22.074], [8.364, 9.166, 15.115], [0.214, 0.269, 22.604], [5.466, 7.099, 21.375], [3.725, 6.752, 23.318], [8.433, 6.81, 17.575], [0.22, 9.189, 23.906], [6.902, 0.13, 16.7], [6.882, 1.335, 18.317], [7.214, 9.192, 23.906], [0.301, 8.788, 19.848], [1.984, 4.577, 22.076], [0.225, 6.748, 23.324], [7.297, 3.744, 20.333], [7.24, 5.564, 21.577], [10.27, 0.96, 20.716], [4.782, 6.282, 13.711], [7.279, 4.303, 12.775], [5.474, 9.672, 22.045], [3.892, 4.255, 18.418], [7.283, 6.317, 19.735], [3.61, 5.059, 14.851], [9.125, 7.625, 19.332], [5.523, 2.69, 21.003], [1.971, 8.002, 23.186], [5.456, 0.006, 19.048], [1.961, 3.662, 18.836], [7.396, 2.897, 17.04], [8.978, 7.096, 21.379], [8.968, 9.666, 22.06], [1.947, 7.652, 19.367], [9.169, 8.16, 13.95], [2.016, 9.212, 17.905], [7.451, 4.904, 18.121], [0.089, 7.318, 14.742], [0.044, 4.385, 15.763], [4.639, 0.643, 14.01], [5.324, 5.297, 17.293], [5.973, 9.078, 13.665], [7.301, 1.207, 12.343], [5.066, 6.974, 16.792], [0.246, 5.512, 14.371], [2.99, 6.768, 12.119], [9.226, 9.185, 12.553], [4.19, 3.326, 14.121], [8.726, 2.854, 12.512], [7.236, 0.394, 14.478], [5.344, 2.754, 18.817], [8.764, 1.971, 14.694], [0.543, 1.32, 16.877], [6.139, 7.365, 14.037]]}, "structure_after_r2SCAN": {"cell_angstrom": [10.5, 10.5, 29.0], "elements": "Si O Si O O O O Si Si Si O Si Si O O O O O Si O O O Si Si O O Si O O Si Si O Si O O O O O Si O O Si O O O O O Si Si O O O O Si Si O O O O O O Si Si O O O O Si O Si O O O Hf Hf O Hf Hf O Hf Hf O O O O O O O O O Hf Hf Hf O O O O O O O Hf Hf Hf Hf O O O O Hf O O O Hf O O Hf O O O O O Hf O O O O O Hf O O O O Hf O Hf Hf Hf Hf O O O O O Hf Al O Lu O O O O O O Al Al Lu O O Lu Lu O O O Al", "tags": "11111001000011011001110101010110000100111000010100101100000111001011101122211121121121111122211112121112121211111212221211212212111211111211122111111111111111111111", "positions_angstrom": [[6.685, 5.779, 9.757], [9.106, 4.117, 17.855], [0.378, 3.974, 10.432], [2.995, 1.552, 12.23], [5.052, 10.228, 11.393], [4.228, 0.771, 6.041], [3.615, 0.023, 8.396], [0.767, 6.915, 9.935], [8.544, 1.323, 6.157], [1.654, 8.799, 6.662], [7.317, 7.693, 6.138], [6.32, 3.353, 6.193], [1.596, 0.906, 15.837], [7.185, 0.163, 9.788], [10.498, 6.438, 8.582], [7.641, 6.29, 10.984], [0.113, 8.172, 10.782], [3.289, 8.769, 6.492], [4.272, 9.977, 7.011], [5.137, 6.288, 9.842], [2.33, 7.248, 10.013], [9.442, 5.142, 12.954], [1.027, 1.058, 5.873], [5.738, 3.132, 9.171], [3.034, 5.487, 8.058], [5.552, 1.994, 10.271], [7.544, 6.204, 6.781], [9.334, 3.552, 10.525], [8.376, 9.32, 8.022], [3.404, 1.851, 13.752], [6.231, 0.73, 10.935], [3.107, 3.1, 7.167], [0.102, 6.146, 7.003], [7.594, 2.522, 5.609], [7.888, 10.376, 5.741], [6.835, 4.176, 9.726], [9.104, 5.886, 6.474], [1.35, 9.315, 8.203], [1.576, 1.413, 11.484], [9.683, 10.531, 10.058], [0.573, 5.567, 10.899], [2.081, 4.222, 7.703], [1.308, 1.248, 7.478], [0.946, 4.78, 6.695], [2.177, 1.953, 5.094], [0.664, 0.194, 12.087], [8.712, 1.345, 7.802], [4.486, 9.751, 12.832], [7.343, 9.203, 6.742], [6.665, 4.953, 6.201], [1.989, 1.855, 14.586], [1.139, 9.95, 5.614], [3.249, 8.777, 12.788], [3.804, 5.33, 9.56], [8.544, 0.18, 8.926], [5.803, 9.532, 7.133], [6.145, 2.661, 7.672], [0.892, 7.412, 6.353], [7.179, 6.339, 8.36], [2.893, 0.971, 16.816], [1.245, 3.756, 9.066], [10.148, 9.625, 11.338], [2.012, 0.276, 8.59], [4.918, 3.121, 5.356], [0.922, 2.894, 11.61], [10.025, 1.533, 5.512], [1.846, 0.962, 9.99], [7.953, 5.613, 12.431], [4.352, 3.854, 9.182], [3.613, 2.255, 5.867], [3.25, 5.054, 11.048], [7.652, 6.915, 13.435], [1.562, 9.695, 21.823], [8.568, 8.024, 22.953], [-0.172, 5.587, 21.345], [-0.209, 3.553, 20.495], [8.559, 2.66, 20.807], [0.416, 4.904, 17.555], [8.577, 4.598, 21.85], [1.422, 8.136, 15.85], [3.066, 0.151, 18.627], [6.818, 6.779, 23.081], [2.413, 4.587, 16.503], [6.782, 1.295, 20.488], [5.066, 1.632, 22.528], [1.332, 9.95, 15.182], [8.584, 1.413, 18.224], [1.794, 5.536, 13.8], [6.136, 7.349, 15.584], [5.273, 8.093, 17.741], [3.309, 0.296, 22.36], [6.81, 0.296, 22.372], [5.065, 8.032, 22.947], [3.254, 8.832, 19.632], [3.372, 3.712, 20.339], [9.163, 9.159, 17.522], [1.404, 1.116, 19.171], [3.32, 9.218, 23.663], [3.196, 7.239, 15.776], [8.568, 1.628, 22.543], [-0.319, 0.134, 18.557], [9.01, 2.626, 16.354], [7.293, 8.675, 16.77], [3.328, 5.591, 21.343], [3.12, 6.022, 19.251], [1.567, 1.632, 22.525], [7.261, 9.045, 19.176], [1.557, 7.125, 21.146], [5.347, 8.587, 19.603], [3.468, 1.209, 20.538], [-0.142, 6.118, 19.37], [0.93, 6.852, 17.322], [1.582, 2.673, 20.587], [5.078, 4.604, 21.84], [8.123, 9.152, 14.989], [-0.193, 0.294, 22.37], [5.059, 7.124, 21.141], [3.318, 6.777, 23.084], [8.106, 6.814, 17.387], [-0.186, 9.214, 23.672], [6.584, 0.129, 16.513], [6.514, 1.355, 18.1], [6.808, 9.217, 23.672], [-0.059, 8.825, 19.653], [1.577, 4.602, 21.842], [-0.182, 6.773, 23.09], [6.893, 3.764, 20.088], [6.833, 5.588, 21.343], [9.884, 0.982, 20.492], [4.584, 6.235, 13.611], [7.105, 4.294, 12.685], [5.067, 9.697, 21.811], [3.494, 4.272, 18.202], [6.849, 6.344, 19.505], [3.425, 5.015, 14.766], [8.763, 7.666, 19.123], [5.114, 2.709, 20.771], [1.564, 8.027, 22.952], [5.08, 0.021, 18.813], [1.563, 3.7, 18.65], [7.036, 2.913, 16.833], [8.571, 7.121, 21.145], [8.562, 9.691, 21.826], [1.582, 7.704, 19.146], [8.956, 8.161, 13.835], [1.651, 9.257, 17.698], [7.063, 4.922, 17.886], [-0.126, 7.289, 14.583], [-0.27, 4.371, 15.61], [4.488, 0.586, 13.93], [4.919, 5.282, 16.98], [5.81, 9.028, 13.496], [7.124, 1.165, 12.245], [4.738, 6.996, 16.557], [0.065, 5.474, 14.232], [2.772, 6.748, 12.052], [9.102, 9.243, 12.503], [4.067, 3.259, 14.149], [8.546, 2.834, 12.358], [7.001, 0.379, 14.312], [4.934, 2.761, 18.589], [8.506, 1.98, 14.534], [0.204, 1.339, 16.65], [5.939, 7.322, 13.869]]}, "run_times": ["melt and quench of 2 cells with the learned potential PET-MAD, 64 runs (164 atoms): 1,995 to 9,779 s each on 4 vCPUs (AMD EPYC, Intel Xeon).", "r²SCAN relaxation, 128 runs (164 atoms): 112 to 1,323 s each on 16 vCPUs (AMD EPYC, Intel Xeon).", "HSE06 single point, 4 runs (164 atoms): 465 to 847 s each on 16 vCPUs (AMD EPYC, Intel Xeon)."]}